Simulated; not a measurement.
{"property": "the formation energy and dipole of a step, from a vicinal face", "crystal": "fcc Ir", "terrace": "(100)", "step": "the step along [011]", "vicinal_face": "(11 -1 1)", "PBEsol_sizes_ang": {"terraces' width": 14.92, "step's period": 2.71, "step's height": 1.92}, "series": ["The step along [011] on Ir(100), by the terraces' width", "The step along [011] between (100) terraces, on the (11 -1 1) faces of fcc crystals, by the crystal"], "method": "Plane-wave PAW DFT in VASP 6.6.1, in r²SCAN+rVV10, PBEsol, RPBE and LDA, with the dataset Ir (made for PBE), a cutoff of 400 eV and 0.3 eV of first-order Methfessel–Paxton smearing, from which the energies are extrapolated to none. In rVV10, b is 11.95. PBEsol relaxed the atoms, keeping their symmetry, until no force passed 0.008 eV/Å, with rough real-space projectors and 19 k-points in the whole zone. Each method's energy is a single point on that structure, stretched to the method's own bulk lattice, on 96 k-points in PBEsol and as dense a mesh in the others. Each slab's energy includes a small correction for the truncation of its Ewald sum. The runs have no spin. There is no spin–orbit, zero-point or thermal term. No reconstruction was tried, though some real faces and edges have one.", "definitions": "A vicinal face is a regular staircase of terraces and steps, each one layer high. The step's energy is the face's energy less that of its terraces, for each period or length of step, so it includes the steps' interaction at this spacing. The terraces' part is read from a straight line through the energies of relaxed flat slabs of 4 to 14 layers, whose single points have 1682 k-points, at as many Ir atoms for the area projected on the terrace. That fit, and the mean that gives the terrace's work function, weight the thicker slabs more. The dipole is the fall in the work function from the flat terrace's, times the face's area for each period of step and the vacuum's permittivity, and is positive with its positive end outward. Each slab was cut from the bulk crystal with a centre of inversion, so that its two faces are alike, and no atom is held. Lengths are in Å, and atoms are listed from the outermost in. Neighbours are those within 3.25 Å as cut. An atom's move and the mean change in its distances to them are from the slab as cut. Its d centre is the mean energy of its filled d states, relative to the Fermi level.", "known_errors": "This method missed our check against 13 measured step energies, some of which are free energies at high temperature. r²SCAN+rVV10's median error was 17% (PBEsol 11%, LDA 14%, RPBE 41%), within our mark of 20%, but only 61% of clearly different pairs came in the right order, where we asked for 80%. Its eight values on Cu, Ag, Pt and Pb were all within 20%, and two on TiN(100) within 31%. On Nb(110) it was five times the measured value, whose surface probably held oxygen. Its dipoles were 28% under the measured one on Cu(111), and 76% under on Pt(111). In PBEsol tests, steps' energies on Cu(111), Cu(100), Ru(0001), Mo(110) and Ir(111) stayed within ±1.5% in slabs 16 to 24 Å thick. Al's were up to 17% higher at 18 Å than at 24 Å with a denser k-mesh and wider smearing, and their dipoles were up to 3.5 times as large, or of the other sign. From 24 to 36 Å, four of Al's then stayed within ±3%, though their dipoles still moved by 10 to 28%. One on Ir(110) varied by ±9% from 18 to 30 Å, one on Pb(100) by ±10% from 18 to 24 Å, and one on Pb(111) by ±13% from 18 to 36 Å. On wide terraces of Cu and Ag, a k-mesh 1.7 times as dense each way moved them by 1 to 3%. Relaxing in each method moved those on Cu, Ru, Mo and TiN(100) by at most 0.5%. None of 13 steps found a lower structure when shaken in a cell twice as long.", "step_energy_meV_per_period": {"r²SCAN+rVV10": 208, "PBEsol": 216, "RPBE": 144, "LDA": 224}, "step_energy_meV_per_ang": {"r²SCAN+rVV10": 76.5, "PBEsol": 79.5, "RPBE": 52.3, "LDA": 82.9}, "agreement": "The methods agree on its sign, and their range is 41% of their mean.", "changes_in_PBEsol's_energy_per_period_in_numerical_checks": {"a slab about 13 Å thick in place of 18": "+16 meV (7%)", "a k-mesh about 1.25 times as coarse each way": "-4 meV (2%)", "the two flat slabs of the nearest thicknesses in place of the line through all": "+24 meV (11%)"}, "trial_with_spin": "In r²SCAN+rVV10, on the relaxation's k-mesh and begun with 1 μB on each transition-metal atom, the thinner slab kept no moment over 0.05 μB.", "vicinal_face's_surface_energy_J_per_m2": {"r²SCAN+rVV10": 3.581, "PBEsol": 3.366, "RPBE": 2.666, "LDA": 3.513}, "vicinal_face's_work_function_eV": {"r²SCAN+rVV10": 5.61, "PBEsol": 5.58, "RPBE": 5.3, "LDA": 5.81}, "step_dipole_debye_per_period": {"r²SCAN+rVV10": 0.125, "PBEsol": 0.108, "RPBE": 0.105, "LDA": 0.104}, "change_in_PBEsol's_dipole_on_the_thinner_slab": "+0.001 debye (1%)", "in_PBEsol": {"missing_neighbours_per_period_beyond_the_terraces'": 1.0, "estimate_from_the_terrace's_energy_and_square_roots_of_neighbour_counts_meV_per_period": 398, "fall_in_the_step's_energy_by_relaxation_meV_per_period": 93, "slab": {"face": "(11 -1 1)", "atoms": {"Ir": 52}, "thickness_in_the_terrace's_layers": 9.5, "cell_ang": [[2.712, 0.0, 0.0], [1.356, 15.039, 0.0], [0.0, 0.0, 29.6]], "upper_face's_atoms_that_lack_neighbours": ["Ir at 2.71 8.42 23.44; 7 neighbours; moved by +0.00 -0.02 -0.17; bonds -2.3%; d centre -2.85 eV", "Ir at 2.71 5.75 23.16; 8 neighbours; moved by +0.00 +0.00 -0.12; bonds -1.5%; d centre -2.96 eV", "Ir at 2.71 3.07 22.83; 8 neighbours; moved by +0.00 +0.01 -0.09; bonds -1.4%; d centre -2.95 eV", "Ir at 2.71 0.37 22.48; 8 neighbours; moved by +0.00 +0.00 -0.10; bonds -1.4%; d centre -2.96 eV", "Ir at 1.36 12.73 22.14; 8 neighbours; moved by +0.00 +0.01 -0.09; bonds -1.6%; d centre -3.01 eV", "Ir at 1.36 10.07 21.96; 10 neighbours; moved by +0.00 +0.04 +0.07; bonds -0.3%; d centre -3.37 eV"]}}, "terrace's_surface_energy_J_per_m2": {"r²SCAN+rVV10": 3.528, "PBEsol": 3.308, "RPBE": 2.632, "LDA": 3.453}, "terrace's_work_function_eV": {"r²SCAN+rVV10": 5.72, "PBEsol": 5.68, "RPBE": 5.4, "LDA": 5.91}, "bulk_lattices_ang": {"r²SCAN+rVV10": {"a": 3.848}, "PBEsol": {"a": 3.835}, "RPBE": {"a": 3.888}, "LDA": {"a": 3.826}}, "doubts": ["Some of these results are doubtful; see the notes after them."], "notes_on_the_results": {"doubts": ["A numerical check moves PBEsol's 216 meV by 24 meV, so the values may be off by about as much."]}, "run_times": ["r²SCAN+rVV10 fit of a bulk lattice, in VASP (1 atoms): 113 s on 16 vCPUs (AMD EPYC).", "PBEsol fit of a bulk lattice, in VASP (1 atoms): 34 s on 16 vCPUs (AMD EPYC).", "RPBE fit of a bulk lattice, in VASP (1 atoms): 33 s on 16 vCPUs (AMD EPYC).", "LDA fit of a bulk lattice, in VASP (1 atoms): 56 s on 16 vCPUs (AMD EPYC).", "PBEsol relaxation of a slab, in VASP, 2 runs (37 to 52 atoms): 458 to 575 s each on 32 vCPUs (AMD EPYC).", "r²SCAN+rVV10 single point of a slab, in VASP, 2 runs (37 to 52 atoms): 594 to 2,991 s each on 32 vCPUs (AMD EPYC, Intel Xeon).", "PBEsol relaxation of a slab, in VASP, 11 runs (4 to 14 atoms): 52 to 1,375 s each on 16 vCPUs (AMD EPYC, Intel Xeon).", "r²SCAN+rVV10 single point of a slab, in VASP, 13 runs (4 to 14 atoms): 196 to 3,228 s each on 16 vCPUs (AMD EPYC, Intel Xeon).", "PBEsol single point of a slab, in VASP, 3 runs (37 to 52 atoms): 805 to 1,192 s each on 32 vCPUs (AMD EPYC).", "PBEsol single point of a slab, in VASP, 19 runs (4 to 14 atoms): 46 to 1,279 s each on 16 vCPUs (AMD EPYC, Intel Xeon).", "RPBE single point of a slab, in VASP (52 atoms): 1,625 s on 32 vCPUs (AMD EPYC).", "RPBE single point of a slab, in VASP, 13 runs (4 to 14 atoms): 70 to 662 s each on 16 vCPUs (AMD EPYC, Intel Xeon).", "LDA single point of a slab, in VASP (52 atoms): 1,276 s on 32 vCPUs (Intel Xeon).", "LDA single point of a slab, in VASP, 17 runs (4 to 14 atoms): 51 to 908 s each on 16 vCPUs (AMD EPYC, Intel Xeon)."]}